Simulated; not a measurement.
{"material": "amorphous Zr₅₉Si₄₁ oxide", "nominal_atomic_percent": {"O": 66.67, "Si": 13.67, "Zr": 19.67}, "how_its_cells_were_made": "The learned potential PET-MAD-S 1.6 cooled 6 melts of about 102 atoms (starting temperature 3800 to 4300 K) at 84 to 94 K/ps, with its pressure corrected to DFT's, to 45% of their starting temperature, and then to 300 K in a few ps. VASP, in r²SCAN+rVV10 without spin, then relaxed each glass's atoms and volume at 0 K. Springs kept the hot anions from pairing. So fast a quench leaves more disorder than a real glass has, and the composition may really crystallise or unmix.", "cells": 6, "density": {"method": "The volume that VASP's r²SCAN+rVV10 gave after the learned potential's quench.", "known_error": "It was 4% from the measured density (root mean square) in 45 oxide glasses and dense films.", "g_per_cm3": 4.08}, "thermal_conductivity": {"method": "Calculated by the harmonic theory of Allen and Feldman, in r²SCAN+rVV10 without spin, by our plane-wave PAW DFT code. That relaxed each cell's atoms again at its volume, to 0.003 eV/Å, and found its force constants by perturbation theory, at 500 eV and Γ. They were interpolated to 4×4×4 wavevectors, with the long-ranged forces of the Born charges. A mode's diffusivity sums its couplings to the others by the heat flux, and we gave that sum's delta function a Gaussian's standard deviation of 1.2 to 1.3 meV, which is four spacings of the lower half of the modes. The modes have Bose–Einstein statistics, and the structure is frozen at every temperature. Anharmonicity, the long free paths of sound waves, any electrons' heat and a film's interfaces are left out.", "known_error": "It usually reads low, and it failed its check on films. For about 55 bulk oxide glasses at room temperature, it gave a median 0.8 of the measured value, and 0.65 to 1.1 for eight in ten. About a quarter of those were measured as diffusivities, which we multiplied by our own heat capacities. For 19 oxide and nitride films the median was 0.8 too, but that range was 0.5 to 1.6, and it predicted the changes between one laboratory's films no better than assuming none. In–Zn and In–Ga–Zn oxides read 0.45 to 0.75, and no oxide of Hf or Zr could be checked. Other temperatures are nearly unchecked, and the cold values can be much lower still, as Si₃N₄'s was at 100 K.", "numerical_tests": "In tests on three to fourteen oxide cells each, other k-points, a higher cutoff or HSE06 moved the value at 300 K by under 2%. Twice the atoms moved Al₂O₃'s by 2%, and SiO₂'s by −1 ± 8%. VASP's force constants, with our own sum, agreed within 3% in two cells.", "cautions": ["Some of these results are doubtful; see the notes after them."], "at_300_k_w_per_m_k": 0.812, "its_standard_error_over_the_cells": 0.02, "by_cell_at_300_k_w_per_m_k": {"1": 0.743, "2": 0.765, "3": 0.852, "4": 0.848, "5": 0.799, "6": 0.864}, "thermal_diffusivity_at_300_k_mm2_per_s": 0.376, "by_temperature_w_per_m_k": {"100 K": 0.41, "150 K": 0.566, "200 K": 0.676, "250 K": 0.754, "300 K": 0.812, "400 K": 0.887, "500 K": 0.932, "600 K": 0.96}, "notes_on_the_results": {"cautions": ["In cells 4 and 6, some interpolated modes away from Γ are imaginary, and are left out."]}}, "minimum_thermal_conductivity": {"method": "Cahill and Pohl's formula, for comparison, with the speeds of sound from Voigt's averages of VASP's r²SCAN+rVV10 elastic constants. For those a learned potential proposed how the ions follow a strain.", "known_error": "For about 75 oxides and nitrides, the value at 300 K was a median 1.0 times the measured one, and 0.7 to 1.6 for eight in ten. Such cells' Young's moduli average about a fifth under the measured ones, so the speeds are probably a tenth low.", "longitudinal_and_transverse_speeds_km_per_s": [5.5, 3.08], "at_300_k_w_per_m_k": 1.0, "at_high_temperature_w_per_m_k": 1.2}, "thermodynamics": {"method": "Our harmonic sums over the same r²SCAN+rVV10 modes of our DFT code, at constant volume.", "known_error": "They weren't checked against measurements. They leave out anharmonicity, expansion, the glass transition and the configurational entropy.", "heat_capacity_j_per_g_k": {"100 K": 0.202, "150 K": 0.315, "200 K": 0.405, "250 K": 0.475, "300 K": 0.529, "400 K": 0.604, "500 K": 0.651, "600 K": 0.681}, "vibrational_entropy_at_300_k_j_per_k_and_mole_of_atoms": 17.0, "zero_point_energy_mev_per_atom": 82.7}, "vibrations": {"method": "Our sums over the same harmonic r²SCAN+rVV10 modes and Allen–Feldman diffusivities of our DFT code, with the cells pooled. A participation ratio is 1 where all atoms share a mode's energy equally.", "known_error": "They weren't checked against measurements. In four cells of various glasses, VASP's wavenumbers agreed within about 5 cm⁻¹ (root mean square). So small a cell describes the lowest band poorly, and overstates a localised mode's participation ratio.", "columns": ["per cent of the modes", "their mean diffusivity in mm²/s", "per cent of the conductivity at 300 K", "their mean participation ratio at Γ", "per cent of the infrared intensity at Γ, by the Born charges of every cell"], "by_wavenumber_per_cm": {"0 to 100": [6.2, 0.76, 18.1, 0.32, 0.6], "100 to 200": [15.8, 0.498, 29.2, 0.38, 3.2], "200 to 300": [16.2, 0.363, 20.2, 0.43, 8.9], "300 to 400": [13.8, 0.277, 11.8, 0.4, 13.4], "400 to 500": [12.8, 0.262, 9.0, 0.36, 15.6], "500 to 600": [10.0, 0.25, 5.6, 0.31, 12.9], "600 to 700": [5.4, 0.284, 2.8, 0.22, 6.5], "700 to 800": [4.5, 0.185, 1.2, 0.17, 6.4], "800 to 900": [4.4, 0.136, 0.7, 0.11, 8.3], "900 to 1000": [5.4, 0.17, 0.8, 0.12, 11.7], "1000 to 1100": [3.8, 0.214, 0.5, 0.1, 8.5], "1100 to 1200": [1.4, 0.136, 0.1, 0.05, 3.3], "1200 to 1300": [0.2, 0.077, 0.0, 0.02, 0.7]}}, "dielectric_response": {"method": "Perturbation theory in r²SCAN+rVV10 by our DFT code, on a shifted 2×2×2 mesh, with the ions' part from the harmonic modes at Γ. One soft mode can dominate that part in a cell, so these are medians over every cell.", "known_error": "These weren't themselves checked against measurements. In 356 oxide cells both constants were a median 2% above those of a method in VASP, whose static constant erred by about 25% against measured oxides. That one was 1.6 to 1.8 times too high for five of nine films with much La or Zr, and only 0.4 to 0.6 of the four highest measured constants, those of Nb₂O₅, SrTa₂O₆, LaLuO₃ and a bismuth borate.", "electronic_dielectric_constant": 3.53, "static_dielectric_constant": 13.8, "mean_born_charges_e": {"O": -2.18, "Si": 3.55, "Zr": 4.88}}, "run_times": ["r²SCAN+rVV10 relaxation, perturbation theory with a field and Allen–Feldman sums in our DFT code, 6 runs (99 to 102 atoms): 417 to 549 s each on 16 vCPUs (AMD EPYC)."]}